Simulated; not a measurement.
{"formula": "Ba2LuBiO6", "space_group": "R-3", "property": "lattice thermal conductivity", "of": {"temperature_K": 600}, "method": {"name": "the phonons' Boltzmann equation by relaxation times, with three-phonon and isotope scattering, and wave-like tunnelling between branches, on forces from r²SCAN", "program": "The DFT code and phono3py 4.13, with our own scripts for the force constants", "known_error": "In our tests near 300 K, some in PBEsol, crystals that were too anharmonic for this method or had imaginary modes came out at 0.3 to 4 times the measured value."}, "notes": ["The crystal is taken as perfectly ordered, and any mixing of its elements on one kind of site, as in a solid solution, would usually lower the conductivity, and greatly if their masses differ widely.", "The vibrations are calculated without spin–orbit coupling, which can shift them with such heavy atoms.", "The remaining notes are on the crystal's structure and ground state.", "The gap in r²SCAN is typically 20 to 30% too narrow, by our tests."], "caution": "Some of these results are doubtful; see the notes after them.", "structure": {"cell": {"a": 6.038, "c": 14.723}, "sites": [["Ba", "6c", 0, 0, 0.2502], ["Lu", "3a", 0, 0, 0], ["Bi", "3b", 0, 0, 0.5], ["O", "18f", 0.007, 0.4683, 0.2486]], "relaxed_in": "r²SCAN", "starting_structure": "a calculated one from the Materials Project"}, "values": {"conductivity_W_per_m_K": null}, "ground_state": {"method": "r²SCAN", "program": "dft", "energy_above_hull_meV_per_atom": 0, "magnetic_order": "none"}, "notes_on_the_results": {"notes": ["The conductivity isn't settled, since the fitted force constants give imaginary phonons, among them one of 14i cm⁻¹ at Γ, with 96% of its kinetic energy on O, so the crystal may be unstable at 0 K in this method, though the error from the fit or the k-points can be as large in a soft mode.", "With the imaginary modes simply left out, phono3py gives 1.1 W/(m K) at 600 K, as a mean over directions. That is by relaxation times and tunnelling, and without four-phonon scattering. It may be far off, and counts as no value. In our test in DFT, five real crystals with modes of up to 110i cm⁻¹ came out at 0.3 to 1.9 times their measured conductivities.", "A separate calculation of its harmonic spectrum, by frozen waves, found no imaginary mode at its own wavevectors."]}, "run_times": {"this_property": ["Drawing of randomly displaced supercells: 2 s on 4 vCPUs (AMD EPYC).", "r²SCAN single point, 124 runs: from 10 s (40 atoms, 4 k-points) to 31 s (40 atoms, 2×2×2 k-mesh) on 4 vCPUs (AMD EPYC), summing to 37 min.", "r²SCAN single point, 22 runs (50 atoms): from 10 s to 15 s (both of those: 2×2×2 k-mesh) on 16 vCPUs (AMD EPYC), summing to 4.8 min.", "r²SCAN DFPT permittivity and Born charges with their ground state (10 atoms, 98 k-points, further k-points of its own for the field's response): 14 s on 16 vCPUs (AMD EPYC).", "phono3py, harmonic phonons, after a fit of force constants to given forces (10 atoms, 1,215 q-points): 38 s on 16 vCPUs (Intel Xeon).", "phono3py, phonon Boltzmann transport by relaxation times with three-phonon scattering, after a fit of force constants to given forces (10 atoms, 1,215 q-points): 3.4 min on 16 vCPUs (Intel Xeon).", "Together these used 4.9 vCPU-hours."]}}